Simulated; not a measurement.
{"formula": "Rh5CuZn2B2", "space_group": "P4/mbm", "property": "orbital make-up of the electronic states", "method": {"name": "r²SCAN, with Löwdin's projections of the states", "program": "our DFT code", "known_error": "In our tests on 61 crystals, our DFT code and VASP agreed within 0.05 eV on a centre and 1 point on a share nine times in ten, but another choice of orbitals often changes a share by 10 to 60% of itself, and typically moves a centre by 0.1 eV, or by 0.3 for an early metal's d and 0.7 for a metal's p."}, "notes": ["Our DFT code projects the states on free atoms' orbitals, made orthogonal by Löwdin's method, and our own script averages over energy, so counts and shares are approximate.", "A shell's centre is the mean energy of the middle 80% of its filled states, over all its element's atoms, and its marks are the means around their 10% and 90% points. Its count includes its share of the bonds, so a formally empty shell has one too.", "In our tests against measurement (in arXiv:1505.05245 and arXiv:2007.11150), r²SCAN put the d states of Zn and Cd 1.6 to 3.2 eV too high.", "Energies are from the Fermi level, and states are counted down to −12 eV, or −17 for Zn 3d and B 2p. A shell may have gaps between its marks, so its centre is a mean and needn't be a level. Weight in a distant band can pull a mark far out, and the centre too.", "Densities of states are of both spins, and are converged to about 5%, except beside narrow peaks and in dips. Those at the Fermi level are averaged over about 0.1 eV, so beside a steep edge they take in its tail.", "The rest of the states lies in shells that aren't named, such as most elements' outer s, or in no orbital, as between the atoms. Most metals' empty p shells aren't projected on, so their neighbours' counts and shares take in part of that weight."], "values": {"filled_shells": {"Rh 4d": {"electrons_per_atom": 8.4, "centre_eV": -2.73, "lower_mark_eV": -5.8, "upper_mark_eV": -0.7}, "Cu 3d": {"electrons_per_atom": 9.7, "centre_eV": -2.55, "lower_mark_eV": -4.1, "upper_mark_eV": -0.9}, "Zn 3d": {"electrons_per_atom": 10.0, "centre_eV": -7.08, "lower_mark_eV": -7.4, "upper_mark_eV": -6.3}, "B 2p": {"electrons_per_atom": 2.4, "centre_eV": -4.83, "lower_mark_eV": -7.2, "upper_mark_eV": -1.6}}, "states_at_the_fermi_level_per_eV_per_atom": 0.38, "mean_states_per_eV_per_atom_in_ranges_from_the_fermi_level": {"−1.5 to 0 eV": 1.09, "−0.3 to 0 eV": 0.42, "0 to 0.3 eV": 0.35, "0 to 1.5 eV": 0.27}, "shares_at_the_fermi_level_percent": {"Rh 4d": 71, "Cu 3d": 8, "B 2p": 7, "the rest": 14}, "states_at_the_fermi_level_per_eV_per_atom_of_its_element": {"Rh 4d": 0.53, "Cu 3d": 0.31, "Zn 3d": 0.007, "B 2p": 0.12}}, "structure": {"cell": {"a": 9.248, "c": 2.842}, "sites": [["Rh", "2c", 0, 0.5, 0.5], ["Rh", "8j", 0.0723, 0.2142, 0.5], ["Cu", "2a", 0, 0, 0], ["Zn", "4g", 0.1772, 0.6772, 0], ["B", "4g", 0.3711, 0.8711, 0]], "relaxed_in": "r²SCAN", "starting_structure": "a calculated one from the Alexandria database"}, "ground_state": {"method": "r²SCAN", "program": "our DFT code", "energy_above_hull_meV_per_atom": 36, "magnetic_order": "none"}, "notes_on_the_results": {"notes": ["Within 1.5 eV of the Fermi level the density of states, per eV and atom and averaged over about 0.1 eV, is highest (1.42) at −1.05 eV. Within 1.5 eV of the Fermi level it is lowest (0.19) at +0.85 eV."]}, "run_times": {"this_property": ["Our DFT code, r²SCAN single point with density of states (20 atoms, 192 k-points, 1,127-point k-mesh for the density of states): 48 s on 16 vCPUs (Intel Xeon)."]}}